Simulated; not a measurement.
{"title": "Br₂ splitting its Br–Br bond, from starts over InBr and As, on bare InAs(110) (after 1 Br₂)", "sort": "a cation's further halogenation", "process": "chemical etching, by neutral molecules or atoms in a vacuum, with no ions, light or solvent", "equation": "*InBr + Br₂(g) → *InBr–Br + Br (on 1 As), where Br63 is shared with In53", "notation": "A star marks an atom that is bound to the rest of the solid, a dot a dangling bond, and (g) one molecule or atom in the gas. A cation is written with every halogen that touches it, shared ones included, and without its other anions, so that isn't its valence.", "surface": "bare InAs(110). The surface had already been through *In + *As + Br₂(g) → *In–Br + *As–Br. Each earlier step gave the lowest such product that a search found, whatever its barrier.", "molecules": ["Br₂, bromine"], "series": [{"series": "A molecule parts over two of the surface's atoms (the etchant: Br₂; the proton's relay: none; the earlier steps: 1 × Br₂ on one cation; the atoms to which its halves are drawn: a cation and As)", "what_changes": "the surface and its site", "here": "bare InAs(110); In and As"}, {"series": "A molecule parts over two of the surface's atoms (the etchant: Br₂; the proton's relay: none; the surface: bare InAs(110); the atoms to which its halves are drawn: In and As; the earlier steps' gas: Br₂)", "what_changes": "the number of earlier steps on that atom", "here": "1"}, {"series": "A molecule parts over two of the surface's atoms (the etchant: X₂; the proton's relay: none; the surface: bare InAs(110); the earlier steps: 1 × X₂ on one In; the atoms to which its halves are drawn: In and As)", "what_changes": "the halogen X", "here": "Br"}], "method": {"slab": "The slab was cut from the bulk crystal, with 5 atomic layers and a bare, relaxed back. The lowest 2 are held. For this record DFT relaxed all but the 24 held atoms of the slab's 62 (In₃₀As₃₀Br₂), in a periodic cell of 12.90 by 12.16 Å at 90° (1.57 nm²) that is 27.5 Å high.", "dft": "Plane-wave PAW DFT, with a cutoff of 510 eV (around which the plane waves fade out), a 2×2 mesh of k-points shifted from Γ by 0.5 and 0.5 of a step, Gaussian smearing of 0.01 eV and a dipole correction. Each gas is one molecule in a box, at the same cutoff. Structures were converged on r²SCAN+rVV10's own forces, to 0.03 eV/Å unless a doubt says otherwise, by our optimiser, in which a learned potential only chooses the next point. Each energy is then a single point with a search for lower electronic states, magnetic ones included. The values in HSE06-D3(BJ), rev-vdW-DF2, RPBE and ωB97M-V are such single points on r²SCAN+rVV10's structures, and not those methods' own minima or saddles. RPBE has no dispersion term, so can put a state that dispersion binds, as it does a large adsorbed molecule, far too high.", "search": "Paths were searched with the potential PET-MAD (PET-MAD-S 1.6, learned from r²SCAN without spin), with D3(BJ) added. From 4 choices of reacting atoms it relaxed 144 poses with the bonds half made, tried to climb from 19 of them to saddles, and drove the bonds from 10 other starts, and found 10 paths, repeats included. The choices were of these sorts: over two bonded atoms; over two atoms that aren't bonded. One of the lowest paths was then tried in DFT. Each saddle has a negative curvature in DFT, and was followed down on both sides. A lower path, or another reaction altogether, may exist. Any barrier between the gas and the path's start wasn't searched for in DFT. Beside those counts, a second search from 40 new starts, with another learned potential, offered DFT one further path.", "zero_point_terms": "They are harmonic, from the vibrations of 10 atoms at and around the reacting bonds, with all the others held.", "warnings": "The optimiser's points go through the program's interface for dynamics, which can warn of a trajectory's energy whenever the search jumps to an unrelated structure. A real change of electronic state at a given structure shows against its single point, and is then listed as a doubt."}, "known_errors": ["This sort of step hasn't been checked against measurements. Where 17 saddles from the same search were set against experiments, mostly for small molecules on silicon and metals, r²SCAN+rVV10's energy from the gas was off by 0.38 eV on average (70% of their mean size), and too low in 16.", "In a random 44 steps with a whole barrier, a harder search from another seed moved that by a mean 0.04 eV (3%), and lowered no highest saddle by over 0.05 eV, but in two it found only a barrier 0.3 or 0.5 eV (5 or 48%) higher. Of eight with a partial or stray path, it lowered one by 1.05 eV (75% of those barriers' mean). Of 11 with no barrier, it gave a saddle in one. ", "Energies are electronic ones, extrapolated to no smearing, with no zero-point, thermal or entropy terms and no spin–orbit coupling. They hold for this slab and coverage, and the slab's size wasn't varied for this case.", "A surface that earlier steps prepared may not be in its lowest form. "], "doubts": ["In this step both of the molecule's halves form new bonds. A step in which one atom is taken and the rest escapes as a radical wasn't searched, and may be easier.", "Some of these results are doubtful; see the notes after them."], "reacting_bonds": {"mechanism_searched": "The molecule's Br goes to In. Its other Br is drawn towards As, but may end elsewhere.", "site_and_mechanism": "over two bonded atoms", "bonds_to_form": ["In49–Br63"], "bonds_to_break": ["Br63–Br64"], "pairs_that_the_search_drew_together": ["As59–Br64"], "bonds_free_to_break_or_stay": ["In49–As59"]}, "outcome": "One saddle was found on the path. The reacting atom loses a halogen on the way, so the path doesn't end in the named product. On its path the gas has already split at other atoms by the path's start, at -2.55 eV in r²SCAN+rVV10, and the way on to the named cation is uphill.", "values": [{"quantity": "barrier, for a later part of the step, on a path to another product", "definition": "The energy of the saddle less that of the path's start.", "eV": {"r²SCAN+rVV10": 0.24, "HSE06-D3(BJ)": 0.26, "rev-vdW-DF2": 0.23, "RPBE": 0.24, "ωB97M-V": 0.28}, "agreement": "The slab's 4 methods with dispersion span 0.05 eV, or 21% of r²SCAN+rVV10's value.", "zero_point_term_to_add_eV": {"r²SCAN+rVV10": 0.0}}, {"quantity": "saddle's energy from the gas, for a later part of the step, on a path to another product", "definition": "The energy of the saddle less that of the reactants apart. It's negative where the saddle lies below the gas's level.", "eV": {"r²SCAN+rVV10": -2.31, "HSE06-D3(BJ)": -2.38, "rev-vdW-DF2": -2.12, "RPBE": -1.39, "ωB97M-V": -2.22}, "agreement": "The slab's 4 methods with dispersion agree on the sign, and span 0.26 eV, or 11% of r²SCAN+rVV10's value. RPBE, without dispersion, has the same sign as r²SCAN+rVV10.", "zero_point_term_to_add_eV": {"r²SCAN+rVV10": 0.01}}, {"quantity": "reverse barrier, for a part of the step, with further reactions", "definition": "The energy of the saddle less that of the path's end. It isn't that of the equation as written, since other bonds have changed too (in the path's end, In49–Br61 parted).", "eV": {"r²SCAN+rVV10": 0.04, "HSE06-D3(BJ)": 0.03, "rev-vdW-DF2": 0.03, "RPBE": 0.03, "ωB97M-V": 0.0}, "agreement": "The slab's 4 methods with dispersion span 0.04 eV.", "zero_point_term_to_add_eV": {"r²SCAN+rVV10": 0.0}}, {"quantity": "adsorption energy", "definition": "The energy of the adsorbed complex less that of the reactants apart. It's negative where the gas binds, before any of its bonds parts. In that state it already has a chemical bond to the surface (Br61–Br63 at 2.60 Å). Only places near the reacting sites were searched.", "eV": {"HSE06-D3(BJ)": -1.03, "rev-vdW-DF2": -0.96, "RPBE": -0.21, "ωB97M-V": -0.66}, "zero_point_term_to_add_eV": {"r²SCAN+rVV10": 0.02}}, {"quantity": "reaction energy, with further reactions", "definition": "The energy of the path's end less that of the reactants apart. It's negative where the step releases energy. The product is the minimum in which this path ends, and may not be the lowest. It isn't that of the equation as written, since other bonds have changed too (in the path's end, In49–Br61 parted).", "eV": {"r²SCAN+rVV10": -2.35, "HSE06-D3(BJ)": -2.41, "rev-vdW-DF2": -2.15, "RPBE": -1.42, "ωB97M-V": -2.23}, "agreement": "The slab's 4 methods with dispersion agree on the sign, and span 0.26 eV, or 11% of r²SCAN+rVV10's value. RPBE, without dispersion, has the same sign as r²SCAN+rVV10.", "zero_point_term_to_add_eV": {"r²SCAN+rVV10": 0.01}}], "notes": ["No rate is given, since the barrier or the vibrations that were calculated don't support one."], "states": {"about": "All of these are r²SCAN+rVV10's, unless a key names another method. An atom's number is its place in the cell, and a bonded neighbour is any atom within about 1.3 times the sum of the covalent radii, which at a saddle can be a mere contact. Energies count from the surface before the step, with any arriving gas far away. An imaginary wavenumber is from DFT's curvature along a direction that the optimiser's model gave, so its size is a lower limit. A slab's gap and edges are those of the whole thin slab at its k-points, surface states and underside included, so they aren't the material's own. Those points omit Γ, so they can overstate even the slab's gap, and serve only to compare states. Where a molecule has no bound empty level, its LUMO is a state of its box. The dipole is the whole cell's, and is positive where its positive end is on top.", "in_order": [{"state": "the surface before the step", "is": "a minimum", "lengths_Å": {"In49–As59": 2.6}, "bonded_neighbours_Å": {"In49": "Br61 2.52, As59 2.60, As43 2.64, As55 2.76", "As59": "In53 2.59, In49 2.60, In38 2.64"}, "bader_charges_e": {"In49": 0.97, "As59": -0.64}, "gap_eV": {"r²SCAN+rVV10": 1.71, "HSE06-D3(BJ)": 2.04}, "band_edges_from_the_vacuum_eV": {"r²SCAN+rVV10": {"highest_filled": -5.81, "lowest_empty": -4.1}, "HSE06-D3(BJ)": {"highest_filled": -5.97, "lowest_empty": -3.94}}, "dipole_e_Å": -0.37}, {"state": "the arriving gas", "is": "a molecule of Br₂", "lengths_Å": {"Br63–Br64": 2.29}, "bonded_neighbours_Å": {"Br63": "Br64 2.29", "Br64": "Br63 2.29"}, "bader_charges_e": {"Br63": 0.0, "Br64": 0.0}, "homo_lumo_gap_eV": {"r²SCAN+rVV10": 2.65, "HSE06-D3(BJ)": 3.71}}, {"state": "the adsorbed complex", "is": "a minimum off the path, the lowest that was found with the gas whole, which may lie at another site", "lengths_Å": {"Br63–Br64": 2.52, "Br64–In53": 2.79, "Br63–Br61": 2.6}, "bonded_neighbours_Å": {"In53": "As59 2.63, As57 2.64, As47 2.64, Br64 2.79", "Br61": "Br63 2.60, In49 2.71", "Br63": "Br64 2.52, Br61 2.60", "Br64": "Br63 2.52, In53 2.79"}, "bader_charges_e": {"In53": 0.86, "Br61": -0.34, "Br63": -0.01, "Br64": -0.29, "sum over the atoms from the gas": -0.3}, "gap_eV": {"r²SCAN+rVV10": 1.25, "HSE06-D3(BJ)": 1.75}, "dipole_e_Å": -0.26, "other_bonds_since_the_reactants": "In53–Br64 and Br61–Br63 formed"}, {"state": "the path's start", "is": "a minimum", "energy_eV": -2.55, "lengths_Å": {"In49–Br63": 5.34, "Br63–Br64": 3.69, "As59–Br64": 5.26, "In49–As59": 2.55}, "bonded_neighbours_Å": {"In49": "As59 2.55, As43 2.61, As55 2.67", "As59": "In49 2.55, In38 2.64, In53 2.66", "Br63": "In53 2.54", "Br64": "As60 2.35"}, "bader_charges_e": {"In49": 0.77, "As59": -0.61, "Br63": -0.58, "Br64": -0.35, "sum over the atoms from the gas": -0.93}, "gap_eV": {"r²SCAN+rVV10": 1.66, "HSE06-D3(BJ)": 2.01}, "dipole_e_Å": -0.63, "other_bonds_since_the_reactants": "In51–Br61, In53–Br63 and As60–Br64 formed, and In49–Br61 parted"}, {"state": "the saddle", "is": "a saddle", "energy_eV": -2.31, "lengths_Å": {"In49–Br63": 3.38, "Br63–Br64": 3.46, "As59–Br64": 5.76, "In49–As59": 2.55}, "angles_deg": {"Br64–Br63–In49": 111, "As59–In49–Br63": 76}, "imaginary_wavenumber_per_cm": 35, "bonded_neighbours_Å": {"In49": "As59 2.55, As43 2.63, As55 2.73", "As59": "In49 2.55, In38 2.58, In53 2.65", "Br63": "In53 2.62", "Br64": "As60 2.36"}, "bader_charges_e": {"In49": 0.82, "As59": -0.61, "Br63": -0.6, "Br64": -0.35, "sum over the atoms from the gas": -0.95}, "gap_eV": {"r²SCAN+rVV10": 1.62, "HSE06-D3(BJ)": 1.96}, "dipole_e_Å": -0.56, "other_bonds_since_the_reactants": "In51–Br61, In53–Br63 and As60–Br64 formed, and In49–Br61 parted"}, {"state": "the path's end", "is": "a minimum", "energy_eV": -2.35, "lengths_Å": {"In49–Br63": 2.79, "Br63–Br64": 3.49, "As59–Br64": 5.62, "In49–As59": 2.57}, "bonded_neighbours_Å": {"In49": "As59 2.57, As43 2.66, As55 2.77, Br63 2.79", "As59": "In38 2.57, In49 2.57, In53 2.63", "Br63": "In49 2.79, In53 2.87", "Br64": "As60 2.36"}, "bader_charges_e": {"In49": 0.9, "As59": -0.63, "Br63": -0.59, "Br64": -0.35, "sum over the atoms from the gas": -0.94}, "gap_eV": {"r²SCAN+rVV10": 1.64, "HSE06-D3(BJ)": 1.98}, "dipole_e_Å": -0.52, "other_bonds_since_the_reactants": "In51–Br61, In53–Br63 and As60–Br64 formed, and In49–Br61 parted"}]}, "structures": {"about": "Positions in Å of the reacting groups and the atoms that hold them, with the vacuum along +z. The minima and saddles are r²SCAN+rVV10's. The slab is periodic in its plane, so two bonded atoms may be printed a cell apart.", "the path's start": "In38 2.08 2.91 12.86; As43 4.31 -1.56 12.75; In49 4.03 0.35 14.49; In53 -0.07 0.25 14.92; As55 6.47 1.43 14.66; As59 2.07 1.80 15.25; As60 2.28 -4.83 14.62; Br63 -0.44 -1.35 16.85; Br64 2.65 -3.31 16.38", "the saddle": "In38 2.14 3.04 12.68; As43 4.31 -1.49 12.83; In49 3.87 0.41 14.61; In53 0.12 0.38 14.79; As55 6.42 1.38 14.74; As59 2.07 2.15 15.11; As60 2.24 -5.01 14.59; Br63 1.47 -1.31 16.27; Br64 2.51 -4.55 16.88", "the path's end": "In38 2.13 3.07 12.63; As43 4.32 -1.45 12.82; In49 3.80 0.36 14.70; In53 0.18 0.45 14.72; As55 6.38 1.36 14.78; As59 2.08 2.23 15.06; As60 2.20 -5.02 14.58; Br63 2.02 -1.21 16.16; Br64 2.22 -4.62 16.90"}, "notes_on_the_results": {"doubts": ["At the path's start Br63–Br64 parted already. No saddle was located for that, and one may lie higher.", "By the path's start, In51–Br61 formed too. The search didn't ask for that, and the energies include it.", "By the path's end, In49–Br61 parted too. The search didn't ask for that, and the energies include it.", "One of the potential's lowest adsorbed complexes reacted as DFT relaxed it, by this step or another, so there may be a way with no barrier."]}, "run_times": ["search for the lowest product with the learned potential PET-MAD and D3(BJ), 2 runs (62 to 64 atoms): 135 to 137 s each on 16 vCPUs (AMD EPYC, Intel Xeon).", "r²SCAN+rVV10 relaxation, with the learned potential PET-MAD choosing the steps, 7 runs (60 to 64 atoms): 69 to 541 s each on 16 vCPUs (Intel Xeon).", "r²SCAN+rVV10 single point, with a search for lower electronic states, 10 runs (60 to 64 atoms): 134 to 461 s each on 16 vCPUs (AMD EPYC, Intel Xeon, Intel Xeon 6975P-C).", "r²SCAN+rVV10 relaxation of a molecule in the DFT code, with the learned potential PET-MAD choosing the steps (2 atoms): 9 s on 8 vCPUs (AMD EPYC).", "r²SCAN+rVV10 single point of a molecule in the DFT code, with a search for lower electronic states (2 atoms): 12 s on 8 vCPUs (AMD EPYC).", "relaxations with the learned potential PET-MAD and D3(BJ) (62 atoms): 58 s on 8 vCPUs (AMD EPYC).", "search for the step's paths with the learned potential PET-MAD and D3(BJ) (64 atoms): 1,228 s on 16 vCPUs (Intel Xeon).", "starts for a second search with the learned potential PET-MAD and D3(BJ) (64 atoms): 148 s on 8 vCPUs (AMD EPYC).", "searches for saddles and their ends with a learned potential, and not DFT (64 atoms): 167 s on one shared H100.", "single points on a second search's paths with the learned potential PET-MAD and D3(BJ) (64 atoms): 31 s on 4 vCPUs (AMD EPYC).", "r²SCAN+rVV10 search for saddles and their ends in the DFT code, with the learned potential PET-MAD choosing the steps, 3 runs (64 atoms): 835 to 2,074 s each on 16 vCPUs (AMD EPYC, Intel Xeon).", "rev-vdW-DF2 single point of a molecule in the DFT code, with a search for lower electronic states (2 atoms): 9 s on 8 vCPUs (AMD EPYC).", "RPBE single point of a molecule in the DFT code, with a search for lower electronic states (2 atoms): 5 s on 8 vCPUs (AMD EPYC).", "HSE06-D3(BJ) single point of a molecule in the DFT code, with a search for lower electronic states (2 atoms): 8 s on 8 vCPUs (AMD EPYC).", "ωB97M-V single point of a molecule in the DFT code, with a search for lower electronic states (2 atoms): 19 s on 8 vCPUs (AMD EPYC).", "rev-vdW-DF2 single point, with a search for lower electronic states, 2 runs (62 to 64 atoms): 94 to 270 s each on 16 vCPUs (AMD EPYC, Intel Xeon).", "RPBE single point, with a search for lower electronic states, 2 runs (62 to 64 atoms): 80 to 133 s each on 16 vCPUs (AMD EPYC, Intel Xeon).", "HSE06-D3(BJ) single point, with a search for lower electronic states, 2 runs (62 to 64 atoms): 24 to 26 s each on one H100.", "ωB97M-V single point, with a search for lower electronic states, 2 runs (62 to 64 atoms): 74 to 78 s each on one H100.", "rev-vdW-DF2 single points on 3 structures in the DFT code, with a search for lower electronic states (64 atoms): 553 s on 16 vCPUs (Intel Xeon).", "RPBE single points on 3 structures in the DFT code, with a search for lower electronic states (64 atoms): 304 s on 16 vCPUs (Intel Xeon 6975P-C).", "HSE06-D3(BJ) single points on 3 structures in the DFT code, with a search for lower electronic states (64 atoms): 67 s on one H100.", "ωB97M-V single points on 3 structures in the DFT code, with a search for lower electronic states (64 atoms): 225 s on one H100.", "r²SCAN+rVV10 force constants by finite differences in the DFT code, 5 runs (62 to 64 atoms): 1,195 to 2,457 s each on 16 vCPUs (AMD EPYC 9755, Intel Xeon 6975P-C).", "r²SCAN+rVV10 force constants by finite differences in the DFT code (2 atoms): 21 s on 8 vCPUs (AMD EPYC)."]}